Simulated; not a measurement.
{"formula": "GaTiSe3", "space_group": "P2_1/m", "property": "magnetic ground state among collinear orders", "method": {"name": "r²SCAN+rVV10", "program": "dft", "known_error": "On metals with no moment on V to Ni or in an f shell in our tests, it told rightly whether a magnet has a net moment or is an antiferromagnet in 4 of 7, gave moments to 7 of 18 that have no magnetic order, and made weak magnets' moments several times too large. Its competing phases and elements may have used any of our builds. Put on one zero, their energies agreed within 0.13 meV per atom in nine of ten, but about one magnetic run in fifty ended in another state."}, "notes": ["The moments are spins alone, and a site's is that within a sphere whose radius is about 0.4 of its atom's shortest bond.", "A label such as Se1 counts that element's sites, in the structure's order.", "r²SCAN+rVV10 can give a metal moments that are too large, or that the real one lacks, and can choose the wrong order."], "caution": "Some of these results are doubtful; see the notes after them.", "values": {"magnetic_order": "antiferromagnetic", "kind_of_order_is_decided_in_this_method": true, "net_moment_μB_per_formula_unit": 0.0, "site_moments_μB": {"Ti": [0.76, -0.76], "Se1": [0.04, -0.04], "Se2": [0.03, -0.03]}, "list_of_orders": [{"order": "the ground state's order (spins opposed in none of the Ti–Ti pairs at 3.35 Å, all at 6.33 Å and none at 7.52 Å)", "energy_meV_per_magnetic_atom": -4.6}, {"order": "spins opposed in none of the Ti–Ti pairs at 3.35 Å, all at 6.33 Å and all at 7.52 Å", "energy_meV_per_magnetic_atom": -4.4}, {"order": "parallel spins", "energy_meV_per_magnetic_atom": 0}, {"order": "spins opposed in none of the Ti–Ti pairs at 3.35 Å, none at 6.33 Å and all at 7.52 Å", "energy_meV_per_magnetic_atom": 0.2}, {"order": "spins opposed in all of the Ti–Ti pairs at 3.35 Å, all at 6.33 Å and none at 7.52 Å (0.6 μB on Ti)", "energy_meV_per_magnetic_atom": 110}]}, "structure": {"cell": {"a": 6.341, "b": 3.713, "c": 10.031, "beta": 95.63}, "sites": [["Ga", "2e", -0.0002, 0.25, 0.2321], ["Ti", "2e", 0.5322, 0.25, 0.6402], ["Se", "2e", 0.2314, 0.25, 0.4553], ["Se", "2e", 0.6278, 0.25, 0.2168], ["Se", "2e", 0.8274, 0.25, 0.859]], "relaxed_in": "r²SCAN+rVV10", "starting_structure": "a calculated one from the Alexandria database"}, "ground_state": {"method": "r²SCAN+rVV10", "program": "dft", "energy_above_hull_meV_per_atom": 83}, "notes_on_the_results": {"notes": ["By their coarse meshes of k-points, the list's energies can be several meV off.", "Spins are parallel out to 6.23 Å, and opposed in all of the Ti–Ti pairs at 6.34 Å and in all at 7.06 Å. The spins form alternating (100) layers, 6.3 Å apart.", "This is the lowest state found from 12 collinear starts. The list's distances and energies, per Ti, are from rougher runs with fewer k-points, on the structure relaxed from parallel spins. With the two compared states relaxed and with the full k-points, this state lies 4.3 meV per Ti below parallel spins. The list leaves out further states, from +38 up.", "The ground state's bands, in r²SCAN+rVV10, touch or overlap only slightly, and that functional can close a real gap."]}}